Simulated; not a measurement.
{"material": "amorphous Hf₅₃Al₃₉Ta₈ oxide", "family": "amorphous high-κ oxides", "design": {"base": "Hf", "second": "Ta", "second_percent": 8, "third": "Al", "third_percent": 39, "fourth": null, "fourth_percent": 0, "nitrogen": 0}, "nominal_atomic_percent": {"Al": 13.71, "Hf": 18.63, "O": 64.85, "Ta": 2.81}, "method": "One cell of this glass, which learned potentials quenched from the melt and DFT then relaxed. One cell's values scatter about the glass's. Springs kept the hot anions from pairing. So fast a quench leaves more disorder than a real glass has, and the composition may really crystallise or unmix. VASP then calculated the cells in r²SCAN+rVV10 at one k-point, without spin. A cell counts as relaxed if no force is over 0.15 eV/Å. A learned potential proposes how the ions follow a strain or a field, and directions in which it slides are pinned. That can leave one cell's modulus a fifth too high. The moduli are Voigt's averages, an upper bound. Neighbours are counted within 1.32 times the cation's usual distance to its three nearest anions, and their means are over the cations. The mean bond length averages each kind of bond's median. The formation energy is from the elements' crystals and molecules, whose runs had their own cutoff and k-meshes, with no correction. The electrons' responses are plain r²SCAN's. The spectrum is of independent electrons on a finer mesh, with the empty bands raised by HSE06's shift. Tauc's line is fitted where α is 30,000 to 200,000 per cm, and no gap is given where it ends well below the cells' lowest transitions. The index is at 633 nm, from ε∞ in a finite field, with that spectrum's dispersion.", "check_against_measurements": {"summary": "Against measurements on dense films and bulk glasses of oxides and oxynitrides, this method's mean error, and its root-mean-square error in a change, were: density 1% low and 5% (45 cases); Young's modulus 18% low and 21% (29 cases); index 1% high and 3% (34 cases); dielectric constant κ 3% low and 37% (76 cases); Tauc gap 13% low and 23% (31 cases, and 1 with no value). Over amorphous materials of all sorts, they were 1% high and 2% for 50 bond lengths, and 1% high and 13% for 53 coordination numbers. No formation energy or thermal conductivity was compared.", "properties": {"density": {"bar": "met", "least_change_taken_as_resolved": "12%"}, "Young's modulus": {"bar": "missed, with an error in a change of 21% (23% among films), against a bar of 11% and 64% for predicting no change", "least_change_taken_as_resolved": "26%"}, "refractive index": {"bar": "missed, with an error in a change of 4.1% among films, against a bar of 3.5% and 19% for predicting no change", "least_change_taken_as_resolved": "7%"}, "dielectric constant κ": {"bar": "missed, with an error in a change of 37% (45% among films), against a bar of 15% and 90% for predicting no change", "least_change_taken_as_resolved": "57%"}, "Tauc gap": {"bar": "missed, with an error in a change of 23%, against a bar of 9% and 39% for predicting no change", "least_change_taken_as_resolved": "26%"}, "mean bond length": {"bar": "missed, with an error in a change of 2.7% among films, against a bar of 2% and 22% for predicting no change", "least_change_taken_as_resolved": "4%"}, "mean coordination number": {"bar": "missed, with an error in a change of 13% (15% among films), against a bar of 10% and 69% for predicting no change", "least_change_taken_as_resolved": "17%"}}}, "atoms_in_the_cell": {"Al": 13, "Hf": 18, "O": 63, "Ta": 3}, "density_g_per_cm3": 7.509, "youngs_modulus_gpa": 158.216, "mean_coordination": 5.529, "mean_bond_length_angstrom": 1.992, "formation_energy_ev_per_atom": -3.5, "static_dielectric_constant": 14.646, "refractive_index": 1.979, "tauc_gap_ev": 5.062, "bulk_modulus_gpa": 101.16, "shear_modulus_gpa": 63.831, "electronic_dielectric_constant": 3.814, "hse06_gap_between_levels_at_gamma_ev": 4.736, "failures": [], "structure_from_the_learned_potential": {"cubic_cell_side_angstrom": 10.435, "positions_angstrom": {"Al": [[8.841, 0.42, 3.2], [6.34, 6.421, 0.303], [1.742, 3.545, 10.362], [0.635, 2.543, 4.328], [4.212, 8.542, 5.921], [9.776, 0.749, 7.115], [2.348, 10.056, 7.25], [6.529, 6.377, 6.527], [6.66, 4.518, 8.431], [6.64, 6.014, 3.407], [4.388, 8.587, 9.304], [6.236, 10.248, 3.758], [3.308, 0.517, 4.217]], "Hf": [[3.903, 5.147, 5.522], [4.421, 8.363, 2.354], [9.07, 8.26, 5.14], [1.63, 6.474, 0.919], [3.844, 5.415, 8.993], [9.245, 3.966, 6.397], [7.184, 9.805, 0.429], [1.095, 6.701, 7.564], [1.503, 6.93, 4.116], [5.302, 1.889, 6.675], [9.475, 4.317, 2.435], [9.182, 7.729, 2.028], [2.939, 0.419, 0.773], [5.597, 2.487, 10.401], [0.038, 9.166, 9.426], [9.225, 2.237, 9.769], [6.147, 2.879, 3.574], [2.926, 3.533, 2.694]], "O": [[8.907, 9.886, 1.641], [7.434, 7.844, 0.895], [7.322, 1.421, 10.377], [8.937, 9.737, 6.609], [7.385, 6.197, 9.204], [10.008, 7.179, 8.908], [2.228, 2.284, 1.076], [3.379, 1.154, 7.564], [1.032, 8.804, 7.681], [3.774, 8.922, 0.486], [7.955, 7.487, 6.639], [0.905, 3.23, 6.054], [5.927, 2.839, 8.319], [5.233, 5.411, 7.484], [0.218, 6.884, 5.728], [3.176, 10.113, 2.682], [5.903, 9.792, 2.009], [0.859, 3.537, 2.842], [5.688, 7.989, 6.85], [2.395, 1.997, 4.045], [5.975, 9.347, 9.208], [7.284, 4.419, 2.906], [4.87, 2.654, 1.863], [3.164, 7.18, 5.394], [3.577, 8.852, 7.777], [2.627, 5.426, 7.264], [0.77, 2.717, 9.048], [3.659, 3.258, 6.377], [9.37, 2.751, 1.203], [5.023, 1.043, 4.463], [10.096, 1.102, 4.147], [4.497, 4.063, 3.889], [7.3, 1.298, 3.118], [10.424, 8.426, 3.636], [6.409, 0.185, 6.858], [8.698, 5.769, 1.016], [4.903, 6.97, 9.794], [10.249, 5.062, 7.834], [8.158, 6.93, 3.705], [3.061, 3.528, 9.094], [1.085, 0.907, 6.968], [0.26, 6.119, 2.551], [5.782, 6.024, 4.955], [2.824, 4.799, 0.967], [8.267, 3.896, 9.217], [5.106, 8.844, 4.272], [0.284, 8.028, 0.718], [2.667, 7.31, 2.46], [9.414, 3.806, 4.434], [2.255, 6.701, 9.425], [6.446, 2.964, 5.528], [1.594, 10.248, 9.979], [4.434, 1.004, 10.087], [5.605, 6.61, 2.068], [8.332, 9.098, 9.184], [2.977, 9.859, 5.556], [7.887, 9.586, 4.141], [8.91, 2.243, 7.205], [2.314, 5.095, 4.202], [0.435, 4.877, 0.1], [7.586, 4.953, 6.894], [9.73, 0.537, 8.906], [5.67, 4.618, 10.105]], "Ta": [[9.201, 5.6, 9.553], [2.105, 2.614, 7.466], [7.182, 9.106, 7.615]]}}, "structure_relaxed_by_dft": {"cubic_cell_side_angstrom": 10.419, "positions_angstrom": {"Al": [[8.833, 0.421, 3.194], [6.33, 6.421, 0.312], [1.74, 3.535, 10.353], [0.632, 2.551, 4.317], [4.193, 8.53, 5.947], [9.771, 0.752, 7.096], [2.345, 10.062, 7.26], [6.505, 6.369, 6.521], [6.648, 4.516, 8.423], [6.635, 6.006, 3.405], [4.378, 8.574, 9.302], [6.228, 10.229, 3.76], [3.297, 0.521, 4.219]], "Hf": [[3.898, 5.128, 5.522], [4.417, 8.352, 2.371], [9.07, 8.246, 5.135], [1.635, 6.483, 0.914], [3.831, 5.394, 9.001], [9.219, 3.953, 6.372], [7.167, 9.81, 0.43], [1.109, 6.676, 7.523], [1.488, 6.907, 4.11], [5.303, 1.89, 6.652], [9.472, 4.32, 2.408], [9.161, 7.733, 2.017], [2.924, 0.403, 0.773], [5.568, 2.483, 10.368], [0.044, 9.14, 9.381], [9.197, 2.231, 9.72], [6.151, 2.876, 3.562], [2.933, 3.532, 2.691]], "O": [[8.898, 9.881, 1.634], [7.407, 7.844, 0.9], [7.305, 1.427, 10.341], [8.927, 9.72, 6.608], [7.367, 6.216, 9.185], [10.003, 7.173, 8.85], [2.218, 2.267, 1.079], [3.382, 1.169, 7.569], [1.032, 8.79, 7.625], [3.756, 8.883, 0.504], [7.932, 7.476, 6.613], [0.885, 3.238, 6.037], [5.916, 2.839, 8.301], [5.209, 5.4, 7.473], [0.188, 6.836, 5.705], [3.165, 10.096, 2.687], [5.884, 9.779, 2.014], [0.862, 3.544, 2.83], [5.664, 7.961, 6.866], [2.393, 2.005, 4.045], [5.967, 9.322, 9.208], [7.28, 4.419, 2.889], [4.862, 2.653, 1.857], [3.108, 7.158, 5.471], [3.571, 8.856, 7.781], [2.584, 5.301, 7.274], [0.78, 2.735, 9.026], [3.684, 3.237, 6.345], [9.359, 2.754, 1.174], [5.016, 1.045, 4.458], [10.073, 1.106, 4.166], [4.503, 4.045, 3.896], [7.29, 1.289, 3.098], [0.002, 8.423, 3.628], [6.384, 0.171, 6.848], [8.684, 5.78, 1.011], [4.89, 6.953, 9.784], [10.22, 5.052, 7.813], [8.152, 6.921, 3.694], [3.103, 3.489, 9.12], [1.093, 0.932, 6.952], [0.265, 6.12, 2.539], [5.765, 6.018, 4.946], [2.823, 4.797, 0.955], [8.244, 3.906, 9.202], [5.09, 8.825, 4.29], [0.276, 8.011, 0.696], [2.662, 7.304, 2.474], [9.394, 3.81, 4.411], [2.248, 6.696, 9.388], [6.48, 2.954, 5.517], [1.632, 10.214, 9.896], [4.446, 0.957, 10.095], [5.592, 6.599, 2.073], [8.329, 9.091, 9.187], [2.972, 9.85, 5.559], [7.879, 9.566, 4.131], [8.899, 2.241, 7.228], [2.321, 5.081, 4.189], [0.434, 4.881, 0.103], [7.568, 4.953, 6.889], [9.744, 0.535, 8.887], [5.664, 4.617, 10.096]], "Ta": [[9.185, 5.605, 9.524], [2.111, 2.641, 7.45], [7.174, 9.083, 7.609]]}}, "run_times": ["melt and quench on the learned potential PET-MAD-S 1.6 (with VASP's single points, to correct its pressure), 6 runs (96 to 99 atoms): 7,318 to 7,772 s each on 4 vCPUs (AMD EPYC).", "r²SCAN+rVV10 relaxation in VASP, 6 runs (96 to 99 atoms): 387 to 866 s each on 16 vCPUs (AMD EPYC, Intel Xeon).", "r²SCAN response to a field in VASP, 4 runs (97 to 99 atoms): 1,271 to 2,284 s each on 16 vCPUs (AMD EPYC).", "r²SCAN+rVV10 force constants in VASP, 4 runs (97 to 99 atoms): 523 to 654 s each on 16 vCPUs (AMD EPYC).", "r²SCAN+rVV10 elastic constants in VASP, 6 runs (96 to 99 atoms): 820 to 1,415 s each on 16 vCPUs (AMD EPYC, Intel Xeon).", "HSE06 levels in VASP, 4 runs (97 to 99 atoms): 183 to 294 s each on 16 vCPUs (AMD EPYC).", "r²SCAN optical spectrum in VASP, 4 runs (97 to 99 atoms): 553 to 834 s each on 16 vCPUs (AMD EPYC)."]}